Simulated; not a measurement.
{"formula": "MnCo3", "space_group": "P-6m2", "property": "orbital make-up of the electronic states", "method": {"name": "r²SCAN, with Löwdin's projections of the states", "program": "our DFT code", "known_error": "In our tests on 61 crystals, our DFT code and VASP agreed within 0.05 eV on a centre and 1 point on a share nine times in ten, but another choice of orbitals often changes a share by 10 to 60% of itself, and typically moves a centre by 0.1 eV, or by 0.3 for an early metal's d and 0.7 for a metal's p."}, "notes": ["Our DFT code projects the states on free atoms' orbitals, made orthogonal by Löwdin's method, and our own script averages over energy, so counts and shares are approximate.", "A shell's centre is the mean energy of the middle 80% of its filled states, over all its element's atoms, and its marks are the means around their 10% and 90% points. Its count includes its share of the bonds, so a formally empty shell has one too.", "Energies are from the Fermi level, and states are counted down to −12 eV. A shell may have gaps between its marks, so its centre is a mean and needn't be a level. Weight in a distant band can pull a mark far out, and the centre too.", "Densities of states are of both spins, and are converged to about 5%, except beside narrow peaks and in dips. Those at the Fermi level are averaged over about 0.1 eV, so beside a steep edge they take in its tail.", "The rest of the states lies in shells that aren't named, such as most elements' outer s, or in no orbital, as between the atoms. Most metals' empty p shells aren't projected on, so their neighbours' counts and shares take in part of that weight.", "The remaining notes are on the crystal's structure and ground state.", "r²SCAN puts the magnetic metals Cr, Fe and Co too low in energy beside many of their compounds, so one that has been made can seem unstable, most of all where that element is among its competing phases.", "r²SCAN can give a metal moments that are too large, or that the real one lacks, and can choose the wrong order."], "caution": "The crystal's structure or ground state is in some doubt; see the notes after the results.", "structure": {"cell": {"a": 2.564, "c": 8.103}, "sites": [["Mn", "1a", 0, 0, 0], ["Co", "1b", 0, 0, 0.5], ["Co", "2h", "1/3", "2/3", 0.2607]], "relaxed_in": "r²SCAN", "starting_structure": "a calculated one from the Alexandria database"}, "values": {"filled_shells": {"Mn 3d": {"electrons_per_atom": 5.8, "centre_eV": -2.36, "lower_mark_eV": -4.6, "upper_mark_eV": -0.8}, "Co 3d": {"electrons_per_atom": 7.8, "centre_eV": -2.52, "lower_mark_eV": -4.6, "upper_mark_eV": -0.7}}, "states_at_the_fermi_level_per_eV_per_atom": 0.82, "mean_states_per_eV_per_atom_in_ranges_from_the_fermi_level": {"−1.5 to 0 eV": 1.48, "−0.3 to 0 eV": 0.93, "0 to 0.3 eV": 0.78, "0 to 1.5 eV": 0.97}, "shares_at_the_fermi_level_percent": {"Co 3d": 76, "Mn 3d": 10, "the rest": 13}, "states_at_the_fermi_level_per_eV_per_atom_of_its_element": {"Mn 3d": 0.34, "Co 3d": 0.83}}, "ground_state": {"method": "r²SCAN", "program": "our DFT code", "energy_above_hull_meV_per_atom": 199, "magnetic_order": "ferromagnetic"}, "notes_on_the_results": {"notes": ["Within 1.5 eV of the Fermi level the density of states, per eV and atom and averaged over about 0.1 eV, is highest (2.33) at −1.00 eV. Within 1.5 eV of the Fermi level it is lowest (0.44) at +0.35 eV.", "The remaining notes are on the crystal's structure and ground state.", "Another structure of this formula, one from the Materials Project in space group Pm-3m, lies 105 meV per atom below the crystal."]}, "run_times": {"this_property": ["Our DFT code, r²SCAN single point with density of states (4 atoms, 1,280 k-points, 6,728-point k-mesh for the density of states, spin-polarised): 55 s on 4 vCPUs (AMD EPYC)."]}}